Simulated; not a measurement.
{"formula": "HfS2", "space_group": "R-3m", "property": "self-trapping of a carrier as a small polaron", "of": {"carrier": "electron"}, "method": {"name": "r²SCAN+rVV10 supercell at one k-point, searched from several distortions in PBEsol, with the carrier's self-interaction avoided by taking its energy from an orbital of the distorted, neutral cell and its forces from a run with a twentieth of it", "program": "VASP 6.6.1, with our DFT code for the permittivities", "known_error": "In 34 cases in oxides and halides, of which only three were free holes, it agreed with measurement on whether a carrier traps itself."}, "notes": ["A starting distortion around a single atom was calculated for Hf, and for no other element.", "The values leave out spin–orbit coupling.", "The remaining notes are on the crystal's structure and ground state.", "The gap in r²SCAN+rVV10 is typically 20 to 30% too narrow, by our tests."], "structure": {"cell": {"a": 3.632, "c": 35.655}, "sites": [["Hf", "6c", 0, 0, 0.0824], ["S", "6c", 0, 0, 0.2106], ["S", "6c", 0, 0, 0.3755]], "relaxed_in": "r²SCAN+rVV10", "starting_structure": "a calculated one from the Alexandria database"}, "values": {"trapping_energy_eV": 0.0}, "ground_state": {"method": "r²SCAN+rVV10", "program": "our DFT code", "energy_above_hull_meV_per_atom": 0, "magnetic_order": "none"}, "notes_on_the_results": {"notes": ["The supercell has 48 atoms, and its images lie 9.6 Å apart. In that cell, at one mean-value k-point, away from Γ, VASP relaxed two starting distortions with PBEsol, in which none bound the electron, and then the likeliest of them with r²SCAN+rVV10. In r²SCAN+rVV10, at that k-point, the undistorted cell's lowest empty orbital is 84% on Hf and 16% on S, counting only what lies within spheres about the atoms, which would miss much of it if it is s-like.", "No self-trapped electron was found. From the likeliest starting structure it spread too far to count as localised in both functionals, even when the forces that it exerts on the atoms were artificially increased. So the trapping energy is given as 0. A large polaron, wider than the cell, isn't ruled out."]}, "run_times": {"this_property": ["Our DFT code, r²SCAN single point, 2 runs (6 atoms): 6 s (100 k-points) and 9 s (338 k-points) on 4 vCPUs (AMD EPYC).", "Our DFT code, r²SCAN single point with band energies, 3 runs (6 atoms, 100 k-points): from 6 s (bands at 39 k-points) to 9 s (bands at 61 k-points) on 4 vCPUs (AMD EPYC), summing to 22 s.", "Our DFT code, r²SCAN DFPT Γ-point phonons, permittivity and Born charges with their ground state (6 atoms, 128 k-points, further k-points of its own for the field's response): 25 s on 16 vCPUs (AMD EPYC)."]}}